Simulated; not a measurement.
{"formula": "TiVS4", "space_group": "C2/m", "property": "one free layer's structure and bands, and the energy to peel it off the crystal", "method": {"name": "r²SCAN+rVV10", "program": "dft", "known_error": "Layers with moments or a Hubbard U are all but untested against measurement, and in our tests of r²SCAN+rVV10 on others its exfoliation energies lay within the wide scatter of measurements for three crystals and 35% under the one measurement for a fourth, and of gapless layers only graphene has been compared, whose work function it put 0.3 eV too low."}, "notes": ["The layer's values leave out spin–orbit coupling.", "The free layer keeps the order of spins that it has within the crystal, and no other was tried.", "r²SCAN can give a metal moments that the real one lacks, so the layer's may be false, and so may the bands that it has with them.", "The shortest contact between the crystal's layers is S–S.", "The layer was relaxed with about 14 Å of vacuum between its images, keeping its symmetry, and wasn't tested for distortions or unstable vibrations. Its cell is converged to about 0.3% by its stress, with any steps made between relaxations in fixed cells.", "The space group and the ground state are the bulk crystal's, as are the sizes of the errors in the later notes, though their warnings about the method hold for the layer too.", "The remaining notes are on the crystal's structure and ground state.", "Without a U, r²SCAN+rVV10 can turn an insulating sulfide or selenide with moments into a metal, as r²SCAN did GaV₄S₈ in our tests, though most such metals had no gap in HSE06 either.", "r²SCAN+rVV10 can give a metal moments that are too large, or that the real one lacks, and can choose the wrong order."], "caution": "Some of these results are doubtful; see the notes after them.", "structure": {"free_layer": {"layer_group_in_its_standard_setting": "p2/m11", "cell": {"a": 3.325, "b": 5.772, "gamma": 90.0}, "columns": ["element", "x", "y", "height_Å", "moment_within_its_sphere_μB"], "atoms": [["Ti", 0.0, 0.0, 0.0, 0.1], ["V", 0.5, 0.5, 0.0, 1.07], ["S", 0.5, 0.1686, -1.435, -0.06], ["S", 0.0, 0.6607, -1.412, -0.09], ["S", 0.0, 0.3393, 1.412, -0.09], ["S", 0.5, 0.8314, 1.435, -0.06]], "relaxed_in": "r²SCAN+rVV10"}, "bulk_crystal": {"cell": {"a": 12.859, "b": 3.325, "c": 5.772, "beta": 116.45}, "sites": [["Ti", "2a", 0, 0, 0], ["V", "2d", 0, 0.5, 0.5], ["S", "4i", 0.1226, 0, 0.4607], ["S", "4i", 0.3757, 0, 0.0454]], "relaxed_in": "r²SCAN+rVV10", "starting_structure": "a calculated one from the Alexandria database"}}, "values": {"exfoliation_energy_meV_per_Å2": 22.7, "exfoliation_energy_meV_per_atom": 73, "exfoliation_energy_from_a_better_stacking_meV_per_Å2": 22.9, "layer_band_gap_eV": 0.0, "layer_states_at_fermi_level_per_eV_per_atom": 0.28, "layer_band_overlap_eV": 0.63, "layer_work_function_eV": 6.07, "layer_magnetic_order": "ferromagnetic", "layer_net_moment_μB_per_formula_unit": 1.04, "layer_thickness_between_outermost_nuclei_Å": 2.87, "layer_strain_when_freed_percent": 0.0, "layer_spacing_in_the_crystal_Å": 5.76, "shortest_contact_between_layers_Å": 3.46}, "ground_state": {"method": "r²SCAN+rVV10", "program": "dft", "energy_above_hull_meV_per_atom": 35, "magnetic_order": "ferromagnetic", "kind_of_order_is_decided_in_this_method": false}, "notes_on_the_results": {"notes": ["By an estimate from runs of rigid layers, the crystal would gain 0.2 meV/Å² by sliding its layers to another stacking.", "The layer's bands overlap only slightly, and the method makes gaps too narrow, so the real layer may have one.", "The remaining notes are on the crystal's structure and ground state.", "The magnetic order is undecided, since the lowest states are too close to rank with confidence."]}, "run_times": {"this_property": ["r²SCAN+rVV10 single point, 11 runs (6 atoms, spin-polarised): from 11 s (170 k-points, cell with vacuum) to 47 s (2,040 k-points) on 16 vCPUs (AMD EPYC), summing to 6.2 min.", "r²SCAN+rVV10 relaxation in a fixed cell, 3 runs (6 atoms, 170 k-points, spin-polarised, cell with vacuum, 4 steps): 14 to 15 s each on 16 vCPUs (AMD EPYC), summing to 43 s.", "r²SCAN+rVV10 single point with band energies, 3 runs (6 atoms, 170 k-points, spin-polarised, cell with vacuum): from 10 s (bands at 24 k-points) to 16 s (bands at 212 k-points) on 16 vCPUs (AMD EPYC), summing to 37 s.", "Together these used 2.0 vCPU-hours."]}}